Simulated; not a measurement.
{"series": "Responses to fields and strains: Wurtzites with 1 Zn on cation sites and 1 O on anion sites, in a cell of 48 formula units, stress-free", "what_changes": "the host", "about": "These values are gathered from the members' own records, and the series may have further members that aren't given here. A pair of members is compared in the methods that have both. The methods disagree on it if two put it in opposite orders, each by more than any stated margin, and it's otherwise too close to tell if one is within that margin. Signs are counted likewise. A percentage is null where the mean size is within the margin. Agreement between methods doesn't show that they're right.", "quantities": [{"quantity": "the wurtzite phase's static permittivity along c", "methods_and_checks": [{"for": ["AlN", "Al0.75Sc0.25N", "Al0.67Sc0.33N"], "about": "DFT, for one domain at 0 K, from structures that the learned potential PET-MAD proposed. Each functional has its own relaxations. Against measurements, the static permittivity of stress-free cells in r²SCAN+rVV10 had errors of −35 to +15% (9 values) in AlN and its alloys."}, {"for": ["GaN"], "about": "DFT, for one domain at 0 K, from structures that the learned potential PET-MAD proposed. Each functional has its own relaxations. Against measurements, the static permittivity of stress-free cells in r²SCAN+rVV10 had errors of +0 to +1% (2 values) in GaN."}], "members": [{"member": "AlN", "r²SCAN+rVV10": 9.17, "r²SCAN": 9.19, "PBEsol": 9.82, "LDA": 9.55, "HSE06": 9.17}, {"member": "GaN", "r²SCAN+rVV10": 10.58, "r²SCAN": 10.67, "PBEsol": 11.24, "LDA": 10.75, "HSE06": 10.32}, {"member": "Al0.75Sc0.25N", "r²SCAN+rVV10": 11.94, "r²SCAN": 11.95, "PBEsol": 12.75, "LDA": 12.53, "HSE06": 11.84}, {"member": "Al0.67Sc0.33N", "r²SCAN+rVV10": 13.87, "r²SCAN": 13.74, "PBEsol": 15.07, "LDA": 14.97, "HSE06": 13.75}], "agreement": {"margin": 0.05, "all methods": {"on_each_member's_sign": {"agree": 4, "disagree": 0}, "on_each_pair's_order": {"agree": 6, "disagree": 0}}, "r²SCAN against r²SCAN+rVV10": {"on_each_member's_sign": {"agree": 4, "disagree": 0}, "on_each_pair's_order": {"agree": 6, "disagree": 0}, "mean_difference": -0.0025, "mean_absolute_difference_as_percent_of_the_mean_size": 0.5, "mean_absolute_difference_in_changes_between_members_as_percent_of_their_mean_size": 4.3}, "PBEsol against r²SCAN+rVV10": {"on_each_member's_sign": {"agree": 4, "disagree": 0}, "on_each_pair's_order": {"agree": 6, "disagree": 0}, "mean_difference": 0.83, "mean_absolute_difference_as_percent_of_the_mean_size": 7.3, "mean_absolute_difference_in_changes_between_members_as_percent_of_their_mean_size": 11.6}, "LDA against r²SCAN+rVV10": {"on_each_member's_sign": {"agree": 4, "disagree": 0}, "on_each_pair's_order": {"agree": 6, "disagree": 0}, "mean_difference": 0.56, "mean_absolute_difference_as_percent_of_the_mean_size": 4.9, "mean_absolute_difference_in_changes_between_members_as_percent_of_their_mean_size": 19.4}, "HSE06 against r²SCAN+rVV10": {"on_each_member's_sign": {"agree": 4, "disagree": 0}, "on_each_pair's_order": {"agree": 6, "disagree": 0}, "mean_difference": -0.12, "mean_absolute_difference_as_percent_of_the_mean_size": 1.1, "mean_absolute_difference_in_changes_between_members_as_percent_of_their_mean_size": 5.2}}}, {"quantity": "the wurtzite phase's e33, in C/m²", "methods_and_checks": [{"for": ["AlN", "Al0.75Sc0.25N", "Al0.67Sc0.33N"], "about": "DFT, for one domain at 0 K, from structures that the learned potential PET-MAD proposed. Each functional has its own relaxations. Against measurements, the constants e of stress-free cells in r²SCAN+rVV10 had errors of −13 to +24% (14 values) in AlN and its alloys."}, {"for": ["GaN"], "about": "DFT, for one domain at 0 K, from structures that the learned potential PET-MAD proposed. Each functional has its own relaxations. This quantity wasn't checked against measurements in GaN."}], "members": [{"member": "AlN", "r²SCAN+rVV10": 1.5, "r²SCAN": 1.45, "PBEsol": 1.57, "LDA": 1.63, "HSE06": 1.52}, {"member": "GaN", "r²SCAN+rVV10": 0.8, "r²SCAN": 0.74, "PBEsol": 0.76, "LDA": 0.82, "HSE06": 0.78}, {"member": "Al0.75Sc0.25N", "r²SCAN+rVV10": 2.24, "r²SCAN": 2.16, "PBEsol": 2.34, "LDA": 2.47, "HSE06": 2.26}, {"member": "Al0.67Sc0.33N", "r²SCAN+rVV10": 2.79, "r²SCAN": 2.65, "PBEsol": 2.98, "LDA": 3.18, "HSE06": 2.8}], "agreement": {"margin": 0.015, "all methods": {"on_each_member's_sign": {"agree": 4, "disagree": 0}, "on_each_pair's_order": {"agree": 6, "disagree": 0}}, "r²SCAN against r²SCAN+rVV10": {"on_each_member's_sign": {"agree": 4, "disagree": 0}, "on_each_pair's_order": {"agree": 6, "disagree": 0}, "mean_difference": -0.0825, "mean_absolute_difference_as_percent_of_the_mean_size": 4.5, "mean_absolute_difference_in_changes_between_members_as_percent_of_their_mean_size": 4.3}, "PBEsol against r²SCAN+rVV10": {"on_each_member's_sign": {"agree": 4, "disagree": 0}, "on_each_pair's_order": {"agree": 6, "disagree": 0}, "mean_difference": 0.08, "mean_absolute_difference_as_percent_of_the_mean_size": 5.5, "mean_absolute_difference_in_changes_between_members_as_percent_of_their_mean_size": 10.7}, "LDA against r²SCAN+rVV10": {"on_each_member's_sign": {"agree": 4, "disagree": 0}, "on_each_pair's_order": {"agree": 6, "disagree": 0}, "mean_difference": 0.192, "mean_absolute_difference_as_percent_of_the_mean_size": 10.5, "mean_absolute_difference_in_changes_between_members_as_percent_of_their_mean_size": 18.0}, "HSE06 against r²SCAN+rVV10": {"on_each_member's_sign": {"agree": 4, "disagree": 0}, "on_each_pair's_order": {"agree": 6, "disagree": 0}, "mean_difference": 0.0075, "mean_absolute_difference_as_percent_of_the_mean_size": 1.0, "mean_absolute_difference_in_changes_between_members_as_percent_of_their_mean_size": 1.9}}}, {"quantity": "the wurtzite phase's d33 with its plane clamped, in pm/V", "methods_and_checks": [{"for": ["AlN", "Al0.75Sc0.25N", "Al0.67Sc0.33N"], "about": "DFT, for one domain at 0 K, from structures that the learned potential PET-MAD proposed. Each functional has its own relaxations. Against measurements, the constants d of stress-free cells in r²SCAN+rVV10 had errors of −22 to +28% (9 values) in AlN and its alloys."}, {"for": ["GaN"], "about": "DFT, for one domain at 0 K, from structures that the learned potential PET-MAD proposed. Each functional has its own relaxations. This quantity wasn't checked against measurements in GaN."}], "members": [{"member": "AlN", "r²SCAN+rVV10": 3.93, "r²SCAN": 3.82, "PBEsol": 4.49, "LDA": 4.44, "HSE06": 4.03}, {"member": "GaN", "r²SCAN+rVV10": 2.01, "r²SCAN": 1.87, "PBEsol": 2.01, "LDA": 2.03, "HSE06": 1.97}, {"member": "Al0.75Sc0.25N", "r²SCAN+rVV10": 9.03, "r²SCAN": 8.63, "PBEsol": 10.44, "LDA": 10.75, "HSE06": 9.18}, {"member": "Al0.67Sc0.33N", "r²SCAN+rVV10": 14.21, "r²SCAN": 13.2, "PBEsol": 17.31, "LDA": 18.27, "HSE06": 14.41}], "agreement": {"margin": 0.05, "all methods": {"on_each_member's_sign": {"agree": 4, "disagree": 0}, "on_each_pair's_order": {"agree": 6, "disagree": 0}}, "r²SCAN against r²SCAN+rVV10": {"on_each_member's_sign": {"agree": 4, "disagree": 0}, "on_each_pair's_order": {"agree": 6, "disagree": 0}, "mean_difference": -0.415, "mean_absolute_difference_as_percent_of_the_mean_size": 5.7, "mean_absolute_difference_in_changes_between_members_as_percent_of_their_mean_size": 7.1}, "PBEsol against r²SCAN+rVV10": {"on_each_member's_sign": {"agree": 4, "disagree": 0}, "on_each_pair's_order": {"agree": 6, "disagree": 0}, "mean_difference": 1.27, "mean_absolute_difference_as_percent_of_the_mean_size": 17.4, "mean_absolute_difference_in_changes_between_members_as_percent_of_their_mean_size": 24.3}, "LDA against r²SCAN+rVV10": {"on_each_member's_sign": {"agree": 4, "disagree": 0}, "on_each_pair's_order": {"agree": 6, "disagree": 0}, "mean_difference": 1.58, "mean_absolute_difference_as_percent_of_the_mean_size": 21.6, "mean_absolute_difference_in_changes_between_members_as_percent_of_their_mean_size": 32.0}, "HSE06 against r²SCAN+rVV10": {"on_each_member's_sign": {"agree": 4, "disagree": 0}, "on_each_pair's_order": {"agree": 6, "disagree": 0}, "mean_difference": 0.102, "mean_absolute_difference_as_percent_of_the_mean_size": 1.7, "mean_absolute_difference_in_changes_between_members_as_percent_of_their_mean_size": 1.8}}}, {"quantity": "the wurtzite phase's thickness coupling kt², in %", "methods_and_checks": [{"for": ["AlN", "Al0.75Sc0.25N", "Al0.67Sc0.33N"], "about": "DFT, for one domain at 0 K, from structures that the learned potential PET-MAD proposed. Each functional has its own relaxations. Against measurements, the coupling of stress-free cells in r²SCAN+rVV10 had errors of −4 to +94% (7 values) in AlN and its alloys."}, {"for": ["GaN"], "about": "DFT, for one domain at 0 K, from structures that the learned potential PET-MAD proposed. Each functional has its own relaxations. This quantity wasn't checked against measurements in GaN."}], "members": [{"member": "AlN", "r²SCAN+rVV10": 6.8, "r²SCAN": 6.4, "PBEsol": 7.5, "LDA": 7.9, "HSE06": 7.0}, {"member": "GaN", "r²SCAN+rVV10": 1.7, "r²SCAN": 1.4, "PBEsol": 1.5, "LDA": 1.7, "HSE06": 1.7}, {"member": "Al0.75Sc0.25N", "r²SCAN+rVV10": 16.1, "r²SCAN": 15.0, "PBEsol": 17.8, "LDA": 19.3, "HSE06": 16.5}, {"member": "Al0.67Sc0.33N", "r²SCAN+rVV10": 24.4, "r²SCAN": 22.3, "PBEsol": 27.9, "LDA": 30.5, "HSE06": 24.9}], "agreement": {"margin": 0.15, "all methods": {"on_each_member's_sign": {"agree": 4, "disagree": 0}, "on_each_pair's_order": {"agree": 6, "disagree": 0}}, "r²SCAN against r²SCAN+rVV10": {"on_each_member's_sign": {"agree": 4, "disagree": 0}, "on_each_pair's_order": {"agree": 6, "disagree": 0}, "mean_difference": -0.975, "mean_absolute_difference_as_percent_of_the_mean_size": 8.0, "mean_absolute_difference_in_changes_between_members_as_percent_of_their_mean_size": 7.9}, "PBEsol against r²SCAN+rVV10": {"on_each_member's_sign": {"agree": 4, "disagree": 0}, "on_each_pair's_order": {"agree": 6, "disagree": 0}, "mean_difference": 1.42, "mean_absolute_difference_as_percent_of_the_mean_size": 12.4, "mean_absolute_difference_in_changes_between_members_as_percent_of_their_mean_size": 15.6}, "LDA against r²SCAN+rVV10": {"on_each_member's_sign": {"agree": 4, "disagree": 0}, "on_each_pair's_order": {"agree": 6, "disagree": 0}, "mean_difference": 2.6, "mean_absolute_difference_as_percent_of_the_mean_size": 21.2, "mean_absolute_difference_in_changes_between_members_as_percent_of_their_mean_size": 26.4}, "HSE06 against r²SCAN+rVV10": {"on_each_member's_sign": {"agree": 4, "disagree": 0}, "on_each_pair's_order": {"agree": 6, "disagree": 0}, "mean_difference": 0.275, "mean_absolute_difference_as_percent_of_the_mean_size": 2.2, "mean_absolute_difference_in_changes_between_members_as_percent_of_their_mean_size": 2.2}}}, {"quantity": "the wurtzite phase's C33, in GPa", "methods_and_checks": [{"for": ["AlN", "Al0.75Sc0.25N", "Al0.67Sc0.33N"], "about": "DFT, for one domain at 0 K, from structures that the learned potential PET-MAD proposed. Each functional has its own relaxations. Against measurements, the stiffness of stress-free cells in r²SCAN+rVV10 had errors of −16 to +14% (19 values) in AlN and its alloys."}, {"for": ["GaN"], "about": "DFT, for one domain at 0 K, from structures that the learned potential PET-MAD proposed. Each functional has its own relaxations. Against measurements, the stiffness of stress-free cells in r²SCAN+rVV10 had errors of −2 to +5% (5 values) in GaN."}], "members": [{"member": "AlN", "r²SCAN+rVV10": 381.0, "r²SCAN": 380.0, "PBEsol": 351.0, "LDA": 368.0, "HSE06": 377.0}, {"member": "GaN", "r²SCAN+rVV10": 398.0, "r²SCAN": 394.0, "PBEsol": 377.0, "LDA": 404.0, "HSE06": 396.0}, {"member": "Al0.75Sc0.25N", "r²SCAN+rVV10": 248.0, "r²SCAN": 250.0, "PBEsol": 225.0, "LDA": 230.0, "HSE06": 246.0}, {"member": "Al0.67Sc0.33N", "r²SCAN+rVV10": 196.0, "r²SCAN": 201.0, "PBEsol": 172.0, "LDA": 174.0, "HSE06": 194.0}], "agreement": {"margin": 1.5, "all methods": {"on_each_member's_sign": {"agree": 4, "disagree": 0}, "on_each_pair's_order": {"agree": 6, "disagree": 0}}, "r²SCAN against r²SCAN+rVV10": {"on_each_member's_sign": {"agree": 4, "disagree": 0}, "on_each_pair's_order": {"agree": 6, "disagree": 0}, "mean_difference": 0.5, "mean_absolute_difference_as_percent_of_the_mean_size": 1.0, "mean_absolute_difference_in_changes_between_members_as_percent_of_their_mean_size": 4.1}, "PBEsol against r²SCAN+rVV10": {"on_each_member's_sign": {"agree": 4, "disagree": 0}, "on_each_pair's_order": {"agree": 6, "disagree": 0}, "mean_difference": -24.5, "mean_absolute_difference_as_percent_of_the_mean_size": 8.0, "mean_absolute_difference_in_changes_between_members_as_percent_of_their_mean_size": 3.8}, "LDA against r²SCAN+rVV10": {"on_each_member's_sign": {"agree": 4, "disagree": 0}, "on_each_pair's_order": {"agree": 6, "disagree": 0}, "mean_difference": -11.8, "mean_absolute_difference_as_percent_of_the_mean_size": 4.8, "mean_absolute_difference_in_changes_between_members_as_percent_of_their_mean_size": 12.0}, "HSE06 against r²SCAN+rVV10": {"on_each_member's_sign": {"agree": 4, "disagree": 0}, "on_each_pair's_order": {"agree": 6, "disagree": 0}, "mean_difference": -2.5, "mean_absolute_difference_as_percent_of_the_mean_size": 0.8, "mean_absolute_difference_in_changes_between_members_as_percent_of_their_mean_size": 0.8}}}]}